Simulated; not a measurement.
{"formula": "LaMgNi2Zn2", "space_group": "P-3m1", "property": "electric field gradients and quadrupole couplings", "method": {"name": "r²SCAN", "program": "our DFT code", "known_error": "In our tests on 74 crystals, 83 quadrupole couplings of various elements lay typically 10% from the measured ones, and within 25% four times in five, though small ones can be far off."}, "notes": ["The gradients are for atoms at rest. Vzz is the tensor's principal value of largest size. A coupling is the size of eQVzz/h, for the isotope's tabulated quadrupole moment Q (Stone, IAEA, INDC(NDS)-0833, 2021).", "The gradient at Ni is less sure than the known error says. In our repeats of gradients over 0.3 × 10²¹ V/m² that passed our other checks, our DFT code's and VASP's sizes differed by over a quarter at 17 of 48 sites of Ni and 12 of 44 of Ir, against 4% of all others."], "caution": "Some of these results are doubtful; see the notes after them.", "values": {"sites": {"La": {"Vzz_1e21_V_per_m2": -6.89, "asymmetry": 0.0, "Vzz_axis": "along c (towards a neighbouring Mg)", "isotope": "139La", "quadrupole_coupling_size_MHz": 34.3, "highest_NQR_line_MHz": 7.36}, "Mg": {"Vzz_1e21_V_per_m2": 1.01, "asymmetry": 0.0, "isotope": "25Mg", "quadrupole_coupling_size_MHz": 4.86, "highest_NQR_line_MHz": 1.46}, "Ni": {"Vzz_1e21_V_per_m2": 2.58, "asymmetry": 0.0, "isotope": "61Ni", "quadrupole_coupling_size_MHz": 10.1, "highest_NQR_line_MHz": 5.06}, "Zn": {"Vzz_1e21_V_per_m2": 5.15, "asymmetry": 0.0, "isotope": "67Zn", "quadrupole_coupling_size_MHz": 15.2, "highest_NQR_line_MHz": 4.55}}}, "structure": {"cell": {"a": 4.248, "c": 6.769}, "sites": [["La", "1a", 0, 0, 0], ["Mg", "1b", 0, 0, 0.5], ["Ni", "2d", "1/3", "2/3", 0.3093], ["Zn", "2d", "1/3", "2/3", 0.6834]], "relaxed_in": "r²SCAN", "starting_structure": "a calculated one from the Alexandria database"}, "ground_state": {"method": "r²SCAN", "program": "our DFT code", "energy_above_hull_meV_per_atom": 48, "magnetic_order": "none"}, "notes_on_the_results": {"notes": ["At Mg, Ni and Zn, a coarser mesh of k-points may change the gradient by up to a quarter, or by 0.04 × 10²¹ V/m² where it is small."]}, "run_times": {"this_property": ["Our DFT code, r²SCAN single point with electric field gradients (6 atoms, 4,356 k-points): 16 s on 16 vCPUs (AMD EPYC).", "Our DFT code, r²SCAN single point with electric field gradients (6 atoms, 2,250 k-points): 30 s on 4 vCPUs (AMD EPYC).", "Together these used 6.3 vCPU-minutes."]}}